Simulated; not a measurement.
{"formula": "Li4Ga3Si3O12Cl", "space_group": "P-43n", "property": "Raman spectrum", "method": {"name": "harmonic modes at Γ, from force constants, Born charges and Raman tensors by perturbation theory in r²SCAN, with Placzek's formula for a powder's areas at 532 nm and 300 K, off resonance", "program": "The DFT code, with our own scripts for the modes, their symmetries and their areas", "known_error": "In our tests on 40 insulators, half of 110 measured Raman lines were met within 1.4%, and nine in ten within 7%; the line of largest area was the one that is measured strongest in 8 of 10 crystals (whose spectra we took from memory), and no efficiency was set against a measured one."}, "notes": ["Strongest means of largest area. Widths aren't calculated, and a narrow line may stand taller.", "Only a few kinds of bond are examined in naming a mode's motion, so it may also stretch others.", "Polar modes are given at their transverse frequencies, with only the Raman area that is scattered within about 15 cm⁻¹ of those. Their longitudinal and oblique waves scatter at other frequencies, and are left out of the lines, the total and the shares.", "Stability away from Γ wasn't calculated.", "The remaining notes are on the crystal's structure and ground state.", "The gap in r²SCAN is typically 20 to 30% too narrow, by our tests."], "values": {"lines_allowed_by_symmetry": 32, "strongest_line_cm-1": 552, "strongest_line_percent_of_area": 67, "strongest_line_efficiency_1e-9_per_cm_per_sr": 66, "total_efficiency_1e-9_per_cm_per_sr": 98, "lines": [{"frequency_cm-1": 99, "symmetry": "T2", "area_percent_of_strongest": "<1", "kinetic_energy_and_motion": "Ga 45%, O 35%"}, {"frequency_cm-1": 118, "symmetry": "T2", "area_percent_of_strongest": "<1", "kinetic_energy_and_motion": "Cl 82%"}, {"frequency_cm-1": 147, "symmetry": "E", "area_percent_of_strongest": "<1", "kinetic_energy_and_motion": "Ga 53%, O 38%"}, {"frequency_cm-1": 148, "symmetry": "T2", "area_percent_of_strongest": 1, "kinetic_energy_and_motion": "Ga 62%, O 25%"}, {"frequency_cm-1": 178, "symmetry": "T2", "area_percent_of_strongest": "<1", "kinetic_energy_and_motion": "O 81%"}, {"frequency_cm-1": 234, "symmetry": "T2", "area_percent_of_strongest": 4, "kinetic_energy_and_motion": "O 64%, Ga 27%"}, {"frequency_cm-1": 257, "symmetry": "T2", "area_percent_of_strongest": 2, "kinetic_energy_and_motion": "Li 52%, O 29%"}, {"frequency_cm-1": 268, "symmetry": "E", "area_percent_of_strongest": "<1", "kinetic_energy_and_motion": "O 73%, Si 19%; shifts SiO₄ groups"}, {"frequency_cm-1": 277, "symmetry": "A1", "area_percent_of_strongest": 16, "kinetic_energy_and_motion": "O 76%, Li 24%"}, {"frequency_cm-1": 290, "symmetry": "T2", "area_percent_of_strongest": 5, "kinetic_energy_and_motion": "O 50%, Li 31%"}, {"frequency_cm-1": 322, "symmetry": "E", "area_percent_of_strongest": "<1", "kinetic_energy_and_motion": "O 58%, Li 31%"}, {"frequency_cm-1": 327, "symmetry": "T2", "area_percent_of_strongest": "<1", "kinetic_energy_and_motion": "O 35%, Li 30%, Ga 22%"}, {"frequency_cm-1": 353, "symmetry": "E", "area_percent_of_strongest": "<1", "kinetic_energy_and_motion": "Li 71%, O 22%"}, {"frequency_cm-1": 353, "symmetry": "T2", "area_percent_of_strongest": 1, "kinetic_energy_and_motion": "Li 72%"}, {"frequency_cm-1": 362, "symmetry": "A1", "area_percent_of_strongest": "<1", "kinetic_energy_and_motion": "Li 73%, O 27%"}, {"frequency_cm-1": 376, "symmetry": "T2", "area_percent_of_strongest": "<1", "kinetic_energy_and_motion": "O 43%, Li 24%, Si 21%"}, {"frequency_cm-1": 400, "symmetry": "E", "area_percent_of_strongest": "<1", "kinetic_energy_and_motion": "Li 75%, O 17%"}, {"frequency_cm-1": 414, "symmetry": "T2", "area_percent_of_strongest": 1, "kinetic_energy_and_motion": "Li 59%, O 27%"}, {"frequency_cm-1": 468, "symmetry": "T2", "area_percent_of_strongest": 1, "kinetic_energy_and_motion": "O 48%, Si 36%; bends SiO₄ groups"}, {"frequency_cm-1": 510, "symmetry": "E", "area_percent_of_strongest": "<1", "kinetic_energy_and_motion": "O 60%, Si 25%; bends SiO₄ groups"}, {"frequency_cm-1": 545, "symmetry": "E", "area_percent_of_strongest": "<1", "kinetic_energy_and_motion": "O 87%"}, {"frequency_cm-1": 552, "symmetry": "A1", "area_percent_of_strongest": 100, "kinetic_energy_and_motion": "O 96%"}, {"frequency_cm-1": 598, "symmetry": "T2", "area_percent_of_strongest": 1, "kinetic_energy_and_motion": "O 79%; bends SiO₄ groups"}, {"frequency_cm-1": 606, "symmetry": "E", "area_percent_of_strongest": "<1", "kinetic_energy_and_motion": "O 84%; bends SiO₄ groups"}, {"frequency_cm-1": 654, "symmetry": "T2", "area_percent_of_strongest": "<1", "kinetic_energy_and_motion": "O 69%, Si 19%; bends SiO₄ groups"}, {"frequency_cm-1": 664, "symmetry": "T2", "area_percent_of_strongest": 4, "kinetic_energy_and_motion": "O 75%; bends SiO₄ groups"}, {"frequency_cm-1": 898, "symmetry": "A1", "area_percent_of_strongest": 3, "kinetic_energy_and_motion": "O 100%; stretches Si–O symmetrically"}, {"frequency_cm-1": 905, "symmetry": "E", "area_percent_of_strongest": "<1", "kinetic_energy_and_motion": "O 97%; stretches Si–O symmetrically"}, {"frequency_cm-1": 909, "symmetry": "T2", "area_percent_of_strongest": 2, "kinetic_energy_and_motion": "O 64%, Si 36%; stretches Si–O antisymmetrically"}, {"frequency_cm-1": 924, "symmetry": "T2", "area_percent_of_strongest": "<1", "kinetic_energy_and_motion": "O 60%, Si 40%; stretches Si–O antisymmetrically"}, {"frequency_cm-1": 940, "symmetry": "T2", "area_percent_of_strongest": 1, "kinetic_energy_and_motion": "O 61%, Si 39%; stretches Si–O antisymmetrically"}, {"frequency_cm-1": 996, "symmetry": "E", "area_percent_of_strongest": "<1", "kinetic_energy_and_motion": "O 63%, Si 36%; stretches Si–O antisymmetrically"}], "optical_modes_by_where_symmetry_allows_them": {"Raman": "4A1 + 10E", "Raman and infrared": "18T2", "neither Raman nor infrared": "6A2 + 17T1"}, "mean_electronic_permittivity": 2.52}, "structure": {"cell": {"a": 8.495}, "sites": [["Li", "8e", 0.171, 0.171, 0.171], ["Ga", "6c", 0.25, 0.5, 0], ["Si", "6d", 0.25, 0, 0.5], ["O", "24i", 0.0998, 0.3739, 0.6453], ["Cl", "2a", 0, 0, 0]], "relaxed_in": "r²SCAN", "starting_structure": "a calculated one from the Materials Project"}, "ground_state": {"method": "r²SCAN", "program": "dft", "energy_above_hull_meV_per_atom": 5, "magnetic_order": "none"}, "notes_on_the_results": {"notes": ["In the vibration at 552 cm⁻¹, with the largest move of an atom taken as 0.1 Å, the first-order changes of length include +0.03 Å for Si–O (1.63 Å long), +0.07 Å for Ga–O (1.83 Å long), −0.11 Å for Li–O (2.00 Å long) and +0.05 Å for Li–Cl (2.52 Å long)."]}, "run_times": {"this_property": ["r²SCAN DFPT Γ-point phonons, permittivity and Born charges with their ground state (46 atoms, 3×3×3 k-mesh, further k-points of its own for the field's response): 4.3 min on 4 vCPUs (Intel Xeon 6975P-C).", "r²SCAN DFPT Raman tensors and χ⁽²⁾ with their ground state (46 atoms, 2×2×2 k-mesh, 3×3×3 k-mesh for the density and further k-points of its own for the field's response): 58 s on 16 vCPUs (AMD EPYC).", "Together these used 33 vCPU-minutes."]}}